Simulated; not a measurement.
{"formula": "La6RuTe5", "space_group": "C2/m", "property": "electric field gradients and quadrupole couplings", "method": {"name": "r²SCAN+rVV10", "program": "dft", "known_error": "In our tests on 74 crystals, none a known magnet or with a U, 83 quadrupole couplings lay typically 10% from the measured ones, but small ones can be far off, and in four salts with nearly degenerate d orbitals Fe's Mössbauer splittings were mostly 1.6 to 3 times too large."}, "notes": ["The gradients are for atoms at rest. Vzz is the tensor's principal value of largest size. A coupling is the size of eQVzz/h, for the isotope's tabulated quadrupole moment Q (Stone, IAEA, INDC(NDS)-0833, 2021). A site's number counts its element's sites in the structure's order.", "Spin–orbit coupling is left out, which can move the gradients at and beside Te. In our tests it moved some heavy elements' by next to nothing, and Bi's in Bi₂Se₃ by over half.", "The gradients are those of the magnetic state, whose order, uneven filling of the orbitals or slight distortion can give a site a gradient or an asymmetry that the structure's symmetry forbids. Where it makes a site's atoms differ, the largest is given. An NQR line leaves out the hyperfine field of that order, which would split it."], "caution": "Some of these results are doubtful; see the notes after them.", "structure": {"cell": {"a": 7.93, "b": 13.63, "c": 7.855, "beta": 109.49}, "sites": [["La", "4i", 0.2184, 0, 0.7666], ["La", "8j", 0.2228, 0.1486, 0.2253], ["Ru", "2a", 0, 0, 0], ["Te", "2d", 0, 0.5, 0.5], ["Te", "4g", 0, 0.3351, 0], ["Te", "4h", 0, 0.18, 0.5]], "relaxed_in": "r²SCAN+rVV10", "starting_structure": "a guess, made by putting other elements into another crystal's structure, and relaxing or resizing it with learned potentials"}, "values": {"sites": {"La1": {"Vzz_1e21_V_per_m2": -0.47, "asymmetry": 0.4, "Vzz_axis": "towards a neighbouring Ru", "isotope": "139La", "quadrupole_coupling_size_MHz": 2.33, "highest_NQR_line_MHz": 0.491}, "La2": {"Vzz_1e21_V_per_m2": -0.8, "asymmetry": 0.57, "Vzz_axis": "at 21° to its shortest bond (to Ru)", "isotope": "139La", "quadrupole_coupling_size_MHz": 3.99, "highest_NQR_line_MHz": 0.826}, "Ru": {"Vzz_1e21_V_per_m2": -0.66, "asymmetry": 0.5, "isotope": "101Ru", "quadrupole_coupling_size_MHz": 7.3, "highest_NQR_line_MHz": 2.1}, "Te1": {"Vzz_1e21_V_per_m2": 10.1, "asymmetry": 0.21}, "Te2": {"Vzz_1e21_V_per_m2": 0.27, "asymmetry": 0.45}, "Te3": {"Vzz_1e21_V_per_m2": -4.56, "asymmetry": 0.06}}}, "ground_state": {"method": "r²SCAN+rVV10", "program": "dft", "energy_above_hull_meV_per_atom": 0, "magnetic_order": "antiferromagnetic", "kind_of_order_is_decided_in_this_method": false}, "notes_on_the_results": {"notes": ["At Ru, Te1, Te2 and Te3, a coarser mesh of k-points may change the gradient by up to a quarter, or by 0.04 × 10²¹ V/m² where it is small.", "The remaining notes are on the crystal's structure and ground state.", "The magnetic order is undecided, since the lowest states are too close to rank with confidence. DFT often gives a metal weak moments that the real one lacks, so this one's may not be real."]}, "run_times": {"this_property": ["r²SCAN+rVV10 single point with electric field gradients, 2 runs (24 atoms, spin-polarised): 2.9 min (126 k-points) and 6.0 min (256 k-points) on 16 vCPUs (AMD EPYC)."]}}